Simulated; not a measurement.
{"material": "amorphous B₇₃N₂₇ at 2.450 g/cm³", "family": "covalent amorphous films", "design": {"base": "B", "second": "N", "second_percent": 27, "third": null, "third_percent": 0, "fourth": null, "fourth_percent": 0, "packing": 81}, "nominal_atomic_percent": {"B": 73.0, "N": 27.0}, "method": "One cell of this glass, which learned potentials quenched from the melt and DFT then relaxed. One cell's values scatter about the glass's. Springs hindered gas molecules from forming while it was hot, and where there is Si they also hinder any O from bonding to C or H. The density is an input. So fast a quench leaves far more dangling bonds than a real film has, and the composition may really crystallise or unmix. VASP then calculated the cells in r²SCAN+rVV10 at one k-point, without spin. A cell counts as relaxed if no force is over 0.15 eV/Å. A learned potential proposes how the ions follow a strain or a field, and directions in which it slides are pinned. That can leave one cell's modulus a fifth too high. The moduli are Voigt's averages, an upper bound. Neighbours are counted within 0.4 Å of the sum of their covalent radii but not across four-membered rings, and their means are over the atoms other than hydrogen. The mean bond length averages each kind of bond's median, and leaves out bonds to hydrogen. The formation energy is from the elements' crystals and molecules, whose runs had their own cutoff and k-meshes, with no correction. The electrons' responses are plain r²SCAN's. The spectrum is of independent electrons on a finer mesh, with the empty bands raised by HSE06's shift. The index is at 633 nm, from ε∞ in a finite field, with that spectrum's dispersion. A defect's absorption can pull a cell's index below √ε∞.", "check_against_measurements": {"summary": "Against measurements on deposited films, at their measured densities, this method's mean error, and its root-mean-square error in a change, were: Young's modulus 15% high and 31% (9 cases, and 4 with no value); index 31% high and 76% (10 cases, and 7 with no value); dielectric constant κ 4% low and 23% (13 cases, and 1 with no value). Over amorphous materials of all sorts, they were 1% high and 2% for 50 bond lengths, and 1% high and 13% for 53 coordination numbers. The index did no better than predicting no change. No formation energy or thermal conductivity was compared.", "properties": {"Young's modulus": {"bar": "missed, with an error in a change of 31%, against a bar of 22% and 143% for predicting no change", "least_change_taken_as_resolved": "37%"}, "dielectric constant κ": {"bar": "missed, with an error in a change of 23%, against a bar of 15% and 40% for predicting no change", "least_change_taken_as_resolved": "27%"}, "mean bond length": {"bar": "missed, with an error in a change of 2.7% among films, against a bar of 2% and 22% for predicting no change", "least_change_taken_as_resolved": "4%"}, "mean coordination number": {"bar": "missed, with an error in a change of 13% (15% among films), against a bar of 10% and 69% for predicting no change", "least_change_taken_as_resolved": "17%"}}, "failed": {"refractive index": "an error in a change of 76%, against a bar of 3.5% and 18% for predicting no change"}}, "atoms_in_the_cell": {"B": 73, "N": 27}, "density_g_per_cm3": 2.45, "youngs_modulus_gpa": 358.595, "mean_coordination": 4.46, "mean_bond_length_angstrom": 1.681, "formation_energy_ev_per_atom": -0.389, "pressure_gpa": -5.945, "bulk_modulus_gpa": 187.285, "shear_modulus_gpa": 151.833, "hse06_gap_between_levels_at_gamma_ev": 1.194, "failures": ["It gave no response to a field. Its ε∞ was very uneven or far too large, as a level in the gap can make it, and is left out."], "structure_from_the_learned_potential": {"cubic_cell_side_angstrom": 9.249, "positions_angstrom": {"B": [[0.614, 4.267, 5.01], [4.976, 5.1, 2.639], [7.733, 7.586, 0.102], [5.359, 3.99, 6.028], [8.415, 2.894, 5.672], [8.604, 1.381, 1.585], [5.301, 6.738, 5.177], [4.321, 1.171, 7.377], [4.896, 0.792, 5.664], [7.161, 7.075, 4.873], [5.613, 1.773, 8.95], [7.289, 4.359, 6.076], [2.225, 7.619, 4.951], [7.056, 4.288, 9.008], [9.204, 4.12, 6.589], [6.542, 7.001, 8.158], [6.174, 4.241, 7.518], [4.216, 2.951, 9.161], [7.71, 5.414, 4.606], [2.779, 8.816, 0.591], [7.668, 6.21, 6.216], [5.458, 0.231, 8.379], [2.722, 5.176, 4.351], [4.354, 2.471, 6.159], [6.205, 9.156, 6.814], [5.093, 2.909, 7.678], [0.529, 5.716, 2.999], [5.133, 3.91, 1.278], [2.34, 2.113, 1.233], [7.654, 5.862, 8.923], [5.245, 8.345, 5.602], [6.296, 4.27, 4.577], [4.97, 6.82, 9.176], [2.45, 3.985, 8.58], [4.728, 5.213, 4.604], [5.02, 9.233, 4.238], [7.467, 2.588, 3.296], [7.973, 1.709, 6.906], [8.696, 2.087, 8.349], [5.929, 5.526, 8.638], [7.748, 6.398, 1.382], [0.611, 7.322, 1.049], [2.156, 4.523, 1.801], [5.021, 2.26, 1.204], [2.254, 6.372, 9.204], [4.978, 3.204, 2.835], [1.821, 0.81, 5.597], [6.14, 6.495, 2.241], [4.244, 1.256, 2.357], [2.398, 2.657, 3.679], [8.281, 0.041, 5.178], [8.009, 8.643, 2.906], [4.375, 6.756, 1.824], [6.893, 2.723, 8.244], [6.682, 2.876, 0.85], [4.993, 2.084, 4.582], [2.368, 5.774, 6.765], [8.438, 5.349, 7.407], [6.114, 8.335, 0.177], [9.208, 1.09, 4.086], [5.341, 8.203, 1.907], [4.41, 8.371, 0.194], [0.282, 2.412, 6.957], [2.146, 0.169, 3.13], [6.271, 7.331, 6.482], [2.596, 1.368, 7.905], [6.192, 5.907, 3.857], [5.15, 5.547, 0.986], [0.526, 0.069, 9.03], [7.047, 7.945, 1.703], [2.059, 8.202, 7.399], [2.709, 6.981, 2.446], [2.64, 3.215, 6.154]], "N": [[4.969, 0.053, 2.863], [9.152, 8.063, 0.048], [1.765, 1.222, 4.145], [1.757, 1.907, 6.643], [2.089, 5.572, 2.906], [2.095, 3.766, 4.752], [6.127, 2.976, 3.793], [2.354, 6.226, 5.372], [2.22, 6.804, 7.805], [9.112, 5.11, 4.098], [7.841, 8.241, 4.299], [2.323, 8.038, 3.528], [2.23, 4.973, 0.387], [1.945, 0.042, 8.491], [7.565, 0.43, 6.387], [1.995, 8.645, 6.005], [2.091, 7.431, 1.052], [3.937, 2.322, 3.507], [2.62, 0.706, 1.749], [8.948, 0.473, 2.695], [8.498, 2.396, 4.277], [9.112, 1.299, 0.225], [2.509, 4.357, 7.183], [2.068, 3.129, 2.199], [9.162, 6.418, 1.919], [2.663, 2.522, 9.047], [7.651, 2.4, 1.889]]}}, "structure_relaxed_by_dft": {"cubic_cell_side_angstrom": 9.249, "positions_angstrom": {"B": [[0.603, 4.222, 4.97], [4.975, 5.124, 2.65], [7.73, 7.61, 0.033], [5.332, 3.955, 6.048], [8.447, 2.95, 5.668], [8.658, 1.419, 1.594], [5.346, 6.835, 5.006], [4.277, 1.203, 7.496], [4.855, 0.712, 5.685], [7.152, 7.077, 4.759], [5.69, 1.674, 8.966], [7.287, 4.328, 6.121], [2.178, 7.617, 4.966], [6.756, 4.347, 9.214], [9.129, 4.149, 6.659], [7.115, 6.782, 7.82], [6.106, 4.266, 7.551], [4.216, 2.883, 9.166], [7.717, 5.389, 4.608], [2.828, 8.813, 0.577], [7.625, 6.257, 6.179], [5.494, 0.168, 8.237], [2.732, 5.182, 4.376], [4.38, 2.438, 6.172], [6.3, 9.102, 6.753], [5.135, 2.872, 7.672], [0.528, 5.758, 3.025], [5.164, 3.854, 1.227], [2.284, 2.131, 1.238], [7.697, 5.738, 9.014], [5.171, 8.34, 5.636], [6.299, 4.235, 4.608], [4.702, 6.7, 0.048], [2.377, 3.999, 8.597], [4.715, 5.216, 4.582], [4.903, 9.194, 4.233], [7.502, 2.61, 3.304], [8.052, 1.644, 6.896], [8.708, 2.171, 8.378], [5.938, 5.691, 8.497], [7.752, 6.435, 1.401], [0.619, 7.382, 1.091], [2.107, 4.534, 1.82], [5.04, 2.198, 1.2], [2.257, 6.389, 9.231], [4.997, 3.141, 2.818], [1.798, 0.808, 5.611], [6.16, 6.468, 2.177], [4.167, 1.22, 2.349], [2.385, 2.664, 3.684], [8.347, 0.049, 5.096], [8.035, 8.67, 2.844], [4.37, 6.568, 1.844], [6.903, 2.748, 8.299], [6.684, 2.762, 0.852], [4.977, 2.026, 4.599], [2.333, 5.78, 6.784], [8.425, 5.478, 7.407], [6.12, 8.627, 0.312], [0.043, 1.116, 4.074], [5.238, 8.188, 1.84], [4.461, 8.331, 0.072], [0.315, 2.425, 6.999], [2.108, 0.163, 3.127], [6.297, 7.328, 6.367], [2.602, 1.39, 7.936], [6.213, 5.868, 3.815], [5.279, 5.462, 0.903], [0.537, 0.101, 9.05], [7.013, 8.009, 1.65], [2.028, 8.212, 7.419], [2.714, 6.979, 2.463], [2.666, 3.204, 6.174]], "N": [[4.868, 9.246, 2.845], [9.157, 8.105, 0.086], [1.738, 1.233, 4.15], [1.757, 1.915, 6.658], [2.075, 5.582, 2.925], [2.084, 3.763, 4.769], [6.137, 2.924, 3.799], [2.334, 6.232, 5.392], [2.19, 6.811, 7.826], [9.112, 5.117, 4.102], [7.881, 8.242, 4.226], [2.319, 8.04, 3.543], [2.171, 4.982, 0.407], [1.946, 0.055, 8.507], [7.638, 0.418, 6.333], [1.926, 8.644, 6.021], [2.107, 7.457, 1.077], [3.924, 2.318, 3.516], [2.646, 0.726, 1.747], [9.016, 0.494, 2.672], [8.561, 2.453, 4.285], [9.154, 1.346, 0.238], [2.482, 4.36, 7.204], [2.017, 3.138, 2.22], [9.162, 6.468, 1.951], [2.637, 2.556, 9.073], [7.697, 2.437, 1.901]]}}, "run_times": ["melt and quenches on learned NEPs in LAMMPS, and an anneal on PET-MAD-S 1.6, 6 runs (100 atoms): 5,503 to 5,598 s each on 4 vCPUs (AMD EPYC).", "r²SCAN+rVV10 relaxation in VASP, 5 runs (100 atoms): 451 to 1,183 s each on 16 vCPUs (AMD EPYC, Intel Xeon).", "r²SCAN response to a field in VASP, 4 runs (100 atoms): 499 to 1,156 s each on 16 vCPUs (AMD EPYC, Intel Xeon).", "r²SCAN+rVV10 force constants in VASP, 3 runs (100 atoms): 397 to 798 s each on 16 vCPUs (AMD EPYC, Intel Xeon).", "r²SCAN+rVV10 elastic constants in VASP, 5 runs (100 atoms): 495 to 911 s each on 16 vCPUs (AMD EPYC, Intel Xeon).", "HSE06 levels in VASP, 4 runs (100 atoms): 39 to 99 s each on 16 vCPUs (AMD EPYC, Intel Xeon).", "r²SCAN optical spectrum in VASP, 4 runs (100 atoms): 155 to 304 s each on 16 vCPUs (Intel Xeon).", "r²SCAN+rVV10 force constants in VASP, with no result: 389 s on 16 vCPUs (AMD EPYC)."]}